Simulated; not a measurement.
{"formula": "InN", "space_group": "P6_3mc", "property": "spin–orbit splittings at the band edges", "method": {"name": "r²SCAN with spin–orbit coupling", "program": "dft", "known_error": "In our tests on 11 semiconductors with no atom heavier than tellurium, r²SCAN's split-off energies were typically 5% under the measured ones (in Carrier and Wei, arXiv:cond-mat/0403409), while its gaps are usually too narrow, and its spin splittings have had only one test against measurement (Sakano et al., arXiv:1205.3005)."}, "notes": ["The bands, and so the gap, were made self-consistent with spin–orbit coupling, with no atom moved."], "caution": "Some of these results are doubtful; see the notes after them.", "structure": {"cell": {"a": 3.548, "c": 5.722}, "sites": [["In", "2b", "1/3", "2/3", 0], ["N", "2b", "1/3", "2/3", 0.3794]], "relaxed_in": "r²SCAN", "starting_structure": "a measured one from the Crystallography Open Database"}, "values": {"r²SCAN_gap_without_the_coupling_eV": 0.07, "r²SCAN_gap_with_the_coupling_eV": 0.07, "valence_top_at": "Γ", "conduction_bottom_at": "Γ", "valence_spin_splitting_meV": 1, "conduction_spin_splitting_meV": 0, "conduction_spin_splitting_coefficient_α_eV_Å": 0.21}, "measured": ["The measured band gap is about 0.7 eV, at an unstated temperature, by scanning tunnelling spectroscopy, on a film, taken here to be of the form with space group P6_3mc (Eisele et al., Physical Review B, 2016).", "A measured gap includes the effects of vibrations and of spin–orbit coupling, which usually narrow it, and an optical one is lower again by the exciton's binding. Where the gap is indirect, a value that isn't said to be direct or indirect may be the lowest direct gap.", "Measured: band gap 0.67 eV (direct).", "Measured: band gap 0.7 eV (photoluminescence)."], "ground_state": {"method": "r²SCAN", "program": "dft", "energy_above_hull_meV_per_atom": 0, "magnetic_order": "none"}, "notes_on_the_results": {"notes": ["r²SCAN's gap with the coupling, 0.07 eV, is well under HSE06's with spin–orbit coupling, 0.67, which can make the spin splittings many times too large.", "Without the coupling, the valence edge at Γ has three levels within 56 meV. With it, the second pair of levels there lies 2.8 meV lower than the first, and the third 57 meV lower. The closest fit to one threefold level has a split-off energy of 4.2 meV. That doesn't count as a value, since unrelated levels can fit so small an energy by chance.", "Without the coupling, the conduction edge isn't a threefold level that lies clear of the other bands, so it gets no split-off energy.", "Spins at the valence edge: the band's two branches lie within 1 meV of each other. At Γ the level is fourfold, or nearly, so no one Rashba coefficient describes it. In the directions that were tried, a step of 0.004 Å⁻¹ parts the two levels nearest the gap as an α of up to 0.15 eV Å would, which doesn't count.", "Spins at the conduction edge: the band's two branches lie within 1 meV of each other. Near Γ they part by 2αk, with a linear coefficient α of 0.21 eV Å across [0 0 1] and next to nothing along it. The spins circle round the point at right angles to k, in Rashba's pattern. Their component along any one axis makes up at most 50% of their squared length, with each direction of k weighted by its splitting squared.", "The remaining notes are on the crystal's structure and ground state.", "In r²SCAN, a gap as narrow as this crystal's is often half the real one, or less."]}, "run_times": {"this_property": ["r²SCAN+SOC single point with band energies (4 atoms, 600 k-points, with a search for the band edges): 30 s on 4 vCPUs (Intel Xeon)."]}}